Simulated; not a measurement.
{"series": "Loss of a proton from W(VI) with n × oxalate, at a net charge of 0", "what_changes": "the number of ligands, n", "about": "These values are gathered from the members' own records, and the series may have further members that aren't given here. A pair of members is compared in the methods that have both. The methods disagree on it if two put it in opposite orders, each by more than any stated margin, and it's otherwise too close to tell if one is within that margin. Signs are counted likewise. A percentage is null where the mean size is within the margin. Agreement between methods doesn't show that they're right.", "quantities": [{"quantity": "pKa, with 12 outer waters", "methods_and_checks": ["Single points in def2-TZVPD and SMD water, with any CCSD(T) in a local approximation (DLPNO) and near its basis limit, on B3LYP-D4's structures and vibrations of the lowest forms that a learned potential proposed, at 25 °C. Any CCSD(T) has ωB97M-V's outer waters. All methods share their arrangements, which scatter by about 6 kJ/mol a solute, so small differences between members may be chance. Against 183 pKa values of complexes and oxoacids that were measured, or follow from measured constants, ωB97M-V's values with 12 outer waters were 1.6 powers of ten off on average (26% of their mean size), with a mean error of −0.3. The other methods' average misses were: PBE0-D3(BJ) 2.2, r²SCAN-D4 2.6, CCSD(T) 2.1 (on 81). Between like-charged cases that differ only in the ion or the ligand, the 1548 changes were off by 55% of their measured mean size, and 90% of the 1221 of a power of ten or more had the right sign. Within one oxidation state, the 563 changes were off by 80% of their measured mean size, and 85% of the 362 of a power of ten or more had the right sign. The check of ωB97M-V, whose marks were 2 powers of ten, 50% and 85%, was missed. ", {"for": ["n = 1"], "about": "The local approximation can err more for a metal's oxo ions than for other species. On seven such reactions it was within 0.04 eV of canonical CCSD(T) for four, and off by 1.0, 2.2 and 2.3 powers of ten for the rest, the last being for HMnO₄'s pKa with no outer waters, which it puts at −2.0 against the canonical −4.3 (about 50% off)."}], "members": [{"member": "n = 1", "note": "[WO(C₂O₄)(OH)₂(H₂O)] ⇌ [WO₂(C₂O₄)(OH)(H₂O)]⁻ + H⁺. Its record lists a doubt.", "ωB97M-V": -3.0, "PBE0-D3(BJ)": -2.9, "r²SCAN-D4": -2.7, "CCSD(T)": -4.1}, {"member": "n = 2", "note": "[WO₂(C₂HO₄)(C₂H₂O₄)(OH)(H₂O)] ⇌ [WO₂(C₂HO₄)(C₂O₄)(H₂O)]⁻ + H₂O + H⁺. Its record lists a doubt.", "ωB97M-V": -6.1, "PBE0-D3(BJ)": -5.9, "r²SCAN-D4": -5.6}], "agreement": {"margin": 0.5, "all methods": {"on_each_member's_sign": {"agree": 2, "disagree": 0}, "on_each_pair's_order": {"agree": 1, "disagree": 0}}, "PBE0-D3(BJ) against ωB97M-V": {"on_each_member's_sign": {"agree": 2, "disagree": 0}, "on_each_pair's_order": {"agree": 1, "disagree": 0}, "mean_difference": 0.15, "mean_absolute_difference_as_percent_of_the_mean_size": 3.3, "mean_absolute_difference_in_changes_between_members_as_percent_of_their_mean_size": 3.2}, "r²SCAN-D4 against ωB97M-V": {"on_each_member's_sign": {"agree": 2, "disagree": 0}, "on_each_pair's_order": {"agree": 1, "disagree": 0}, "mean_difference": 0.4, "mean_absolute_difference_as_percent_of_the_mean_size": 8.8, "mean_absolute_difference_in_changes_between_members_as_percent_of_their_mean_size": 6.5}}}, {"quantity": "pKa, with no outer waters", "methods_and_checks": ["Single points in def2-TZVPD and SMD water, with any CCSD(T) in a local approximation (DLPNO) and near its basis limit, on B3LYP-D4's structures and vibrations of the lowest forms that a learned potential proposed, at 25 °C. Each species' form was chosen by ωB97M-V, allowing for outer waters, and so needn't be its lowest without them, or in another method. Against 184 pKa values of complexes and oxoacids that were measured, or follow from measured constants, ωB97M-V's values with no outer waters were 3.7 powers of ten off on average (61% of their mean size), with a mean error of −1.6. The other methods' average misses were: PBE0-D3(BJ) 3.7, r²SCAN-D4 3.6, LC-ωPBE-D3(BJ) 3.8, CCSD(T) 4.3 (on 98). Between like-charged cases that differ only in the ion or the ligand, the 1583 changes were off by 91% of their measured mean size, and 87% of the 1256 of a power of ten or more had the right sign. Within one oxidation state, the 564 changes were off by 118% of their measured mean size, and 85% of the 363 of a power of ten or more had the right sign. The check of ωB97M-V, whose marks were 2 powers of ten, 50% and 85%, was missed. ", {"for": ["n = 1"], "about": "The local approximation can err more for a metal's oxo ions than for other species. On seven such reactions it was within 0.04 eV of canonical CCSD(T) for four, and off by 1.0, 2.2 and 2.3 powers of ten for the rest, the last being for HMnO₄'s pKa with no outer waters, which it puts at −2.0 against the canonical −4.3 (about 50% off)."}], "members": [{"member": "n = 1", "note": "[WO(C₂O₄)(OH)₂(H₂O)] ⇌ [WO₂(C₂O₄)(OH)(H₂O)]⁻ + H⁺. Its record lists a doubt.", "ωB97M-V": -6.4, "PBE0-D3(BJ)": -3.7, "r²SCAN-D4": -4.2, "LC-ωPBE-D3(BJ)": -3.7, "CCSD(T)": -5.9}, {"member": "n = 2", "note": "[WO₂(C₂HO₄)(C₂H₂O₄)(OH)(H₂O)] ⇌ [WO₂(C₂HO₄)(C₂O₄)(H₂O)]⁻ + H₂O + H⁺. Its record lists a doubt.", "ωB97M-V": -11.3, "PBE0-D3(BJ)": -8.3, "r²SCAN-D4": -8.7, "LC-ωPBE-D3(BJ)": -9.0}], "agreement": {"margin": 0.5, "all methods": {"on_each_member's_sign": {"agree": 2, "disagree": 0}, "on_each_pair's_order": {"agree": 1, "disagree": 0}}, "PBE0-D3(BJ) against ωB97M-V": {"on_each_member's_sign": {"agree": 2, "disagree": 0}, "on_each_pair's_order": {"agree": 1, "disagree": 0}, "mean_difference": 2.85, "mean_absolute_difference_as_percent_of_the_mean_size": 32.2, "mean_absolute_difference_in_changes_between_members_as_percent_of_their_mean_size": 6.1}, "r²SCAN-D4 against ωB97M-V": {"on_each_member's_sign": {"agree": 2, "disagree": 0}, "on_each_pair's_order": {"agree": 1, "disagree": 0}, "mean_difference": 2.4, "mean_absolute_difference_as_percent_of_the_mean_size": 27.1, "mean_absolute_difference_in_changes_between_members_as_percent_of_their_mean_size": 8.2}, "LC-ωPBE-D3(BJ) against ωB97M-V": {"on_each_member's_sign": {"agree": 2, "disagree": 0}, "on_each_pair's_order": {"agree": 1, "disagree": 0}, "mean_difference": 2.5, "mean_absolute_difference_as_percent_of_the_mean_size": 28.2, "mean_absolute_difference_in_changes_between_members_as_percent_of_their_mean_size": 8.2}}}]}